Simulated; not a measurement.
{"formula": "Hf2N2S", "space_group": "Immm", "property": "effective masses", "method": {"name": "r²SCAN without spin–orbit coupling or phonons, as the bare bands' conductivity masses, averaged over each edge's carriers at 300 K", "program": "The DFT code and BoltzTraP2 26.3.1", "known_error": "In our tests against HSE06 with spin–orbit coupling, r²SCAN's mean masses were 8% off for the electrons of 12 semiconductors and 13% off for the holes of nine, which were mostly too light."}, "notes": ["A carrier's mass is the harmonic mean over directions.", "The distance to the next band is the least at one k-point, among the states within 0.1 eV of the edge.", "The remaining notes are on the crystal's structure and ground state.", "A real form can lie above another if it is made at high pressure or temperature. DFT can also misrank two forms, as r²SCAN puts rutile above anatase, and hcp Co above bcc.", "The gap in r²SCAN is typically 20 to 30% too narrow, by our tests."], "caution": "The crystal's structure or ground state is in some doubt; see the notes after the results.", "structure": {"cell": {"a": 3.504, "b": 4.13, "c": 11.454}, "sites": [["Hf", "4i", 0, 0, 0.174], ["N", "4j", 0.5, 0, 0.2786], ["S", "2b", 0, 0.5, 0.5]], "relaxed_in": "r²SCAN", "starting_structure": "a calculated one from the Materials Project"}, "values": {"electron_mass_mₑ": 0.57, "electron_masses_by_direction_mₑ": {"along b": 0.33, "along a": 0.45, "along c": 16}, "electron_density_of_states_mass_mₑ": 1.1, "effective_density_of_conduction_states_at_300_K_per_cm3": 2.9e+19, "conduction_bottom_at": "Γ", "distance_to_the_next_conduction_band_eV": 0.07, "hole_mass_mₑ": 0.57, "hole_masses_by_direction_mₑ": {"along b": 0.37, "along a": 0.41, "along c": 8.0}, "hole_density_of_states_mass_mₑ": 0.97, "effective_density_of_valence_states_at_300_K_per_cm3": 2.4e+19, "valence_top_at": "Γ", "distance_to_the_next_valence_band_eV": 0.4}, "ground_state": {"method": "r²SCAN", "program": "dft", "energy_above_hull_meV_per_atom": 44, "magnetic_order": "none"}, "notes_on_the_results": {"notes": ["The remaining notes are on the crystal's structure and ground state.", "The crystal lies 44 meV per atom above another structure of this formula, one built by analogy with a form of Zr₂N₂S, in space group P6_3/mmc."]}, "run_times": {"this_property": ["r²SCAN single point with band energies, 5 runs (5 atoms, 144 k-points): from 9 s (bands at 112 k-points) to 26 s (bands at 320 k-points) on 4 vCPUs (AMD EPYC), summing to 89 s.", "BoltzTraP2, band interpolation and Boltzmann transport (5 atoms, 4 bands, 614 irreducible k-points): 7 s on 4 vCPUs (AMD EPYC).", "Together these used 6.4 vCPU-minutes."]}}